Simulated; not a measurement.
{"formula": "Zr6RuN4", "space_group": "Cmcm", "property": "Bader charges", "method": {"name": "r²SCAN, with Bader's analysis of the density", "program": "our DFT code", "known_error": "In our tests on over 100 crystals, our DFT code's and VASP's mean charges of an element differed by 0.01 e in the median, and by about 0.3 e at most, in perchlorates, where our DFT code's match a calculation with all the electrons."}, "notes": ["Sites are numbered by element in the order of the structure's list, and are given only where an element's atoms differ by 0.05 e or more.", "A Bader charge is not an oxidation state: in a salt it's usually smaller, and in an alloy it also counts how the atoms share the space.", "Our own script averages the atoms' charges, and gives any maximum of the density on a bond between two like atoms of a non-metal or metalloid to those atoms.", "Electrons between the atoms, as in an electride, count as an atom's unless the density has a maximum there."], "structure": {"cell": {"a": 3.275, "b": 11.057, "c": 17.297}, "sites": [["Zr", "4a", 0, 0, 0], ["Zr", "4c", 0, 0.1539, 0.25], ["Zr", "8f", 0, 0.2753, 0.5804], ["Zr", "8f", 0, 0.4579, 0.1518], ["Ru", "4c", 0, 0.8365, 0.25], ["N", "8f", 0, 0.0945, 0.1193], ["N", "8f", 0, 0.3607, 0.0381]], "relaxed_in": "r²SCAN", "starting_structure": "a calculated one from the Alexandria database"}, "values": {"mean_charges_e": {"Zr": 1.7, "Ru": -2.38, "N": -1.95}, "charges_of_unlike_sites_e": {"Zr1": 1.89, "Zr2": 1.18, "Zr3": 1.92, "Zr4": 1.63}, "mean_basin_volumes_Å3": {"Zr": 13.2, "Ru": 26.2, "N": 12.9}}, "ground_state": {"method": "r²SCAN", "program": "our DFT code", "energy_above_hull_meV_per_atom": 35, "magnetic_order": "none"}, "run_times": {"this_property": ["Our DFT code, r²SCAN single point with Bader charges (22 atoms, 300 k-points): 27 s on 16 vCPUs (AMD EPYC)."]}}